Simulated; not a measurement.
{"film": "amorphous La₂Hf₂O₇", "guest": "Ga", "charge": "+3", "method": "Plane-wave PAW DFT in our DFT code, at Γ, in fixed periodic cells with one added atom of the guest. Many starts were proposed by a learned potential, and r²SCAN found every structure here, with a cutoff of 330 eV, coarse grids and a held total spin. Energies are single points at those structures, with a free spin and the program's search for lower electronic states, in r²SCAN, r²SCAN+rVV10 and PBEsol at 570 eV, and in HSE06 and DD-PBE0 at 510 eV. (The cutoffs are smooth, and the program's warnings quote their upper ends, 10% higher.) Another method may prefer another site, spin or path than r²SCAN's. DD-PBE0 is PBE0 with 1/ε∞ of exact exchange, here 0.24. A full shell with a wide gap was tested for a magnetic state only in r²SCAN. There is no spin–orbit coupling, and no thermal or zero-point term. A cell's highest filled and lowest empty Kohn–Sham levels are given where they lie at the guest, shifted for its images, which can put them outside the gap.", "cells": "The film is modelled by 6 periodic cells, with no surface, which were chosen from 8 for a low energy and a wide gap. First the learned potential PET-MAD-S 1.6 quenched them from the melt at a median rate of about 80 K/ps, with springs to keep hot anions from pairing. r²SCAN, in an earlier build of our DFT code, then aged each by keeping whichever of over 100 local disturbances lowered it, and r²SCAN+rVV10 relaxed it to zero stress. This record uses 2 of them.", "check_against_measurements": "This film and charge haven't been checked. In the method's main check, which it missed, singly charged ions' barriers in SiO₂ and As₂Se₃ were about a quarter too low. Six looser comparisons were from 56% too low to 31% too high, and four disputed or doubtful measurements were missed by factors of 2 to 9.", "known_errors": "Cells' barriers scatter by a median 21% of their mean. A missed chain leaves a barrier too high, and a missed site too low. Searched twice as hard from another seed, 11 barriers under 2.8 eV moved by a mean of 7% (37% at worst). Higher ones are usually too high: 11 moved by a mean of 12% (39% at worst), mostly downwards. The RPA, at r²SCAN's structures, differed from 113 full shells' barriers by a mean of 4%, and VASP's r²SCAN from 14 barriers by 1%. In cells four times as large, 9 barriers at charge +1 moved by a mean of 1.4%, and 3 other saddles weren't found again. Real films have rarer and deeper traps, and other defects, than a few small cells do.", "film_alone": {"atoms_in_a_cell": {"Hf": 20, "La": 20, "O": 70}, "density_g_per_cm3": 7.73, "r²SCAN_permittivity_at_Γ_as_a_median_of_three_cells": {"static": 21.91, "optical": 4.13}, "gap_at_Γ_eV": {"r²SCAN": 4.1, "r²SCAN+rVV10": 4.03, "PBEsol": 3.6, "HSE06": 5.19, "DD-PBE0": 5.84}}, "definitions": "A cell's barrier is the highest top on the lowest chain of hops found that takes the guest from its lowest site to a site at least 10 Å away, and counts from the lowest site. The search, in r²SCAN, pulled the guest from the low sites in many directions, ran elastic bands between some of them, converged the saddles that mattered, and relaxed to both sides of each. The other methods were run only at the first site and r²SCAN's one or two highest tops, so they can miss their own highest. It's that atom's own barrier, with no field and no other defect. The charge is the whole cell's, and the barrier has no correction for its images. The film's strain energy is that of its atoms as they stand, with the guest taken away, over the untouched film. Its lasting change compares the last site with the first, each emptied and relaxed. Two of the film's atoms count as bonded up to 0.33 Å over their covalent radii's sum, unless both are Si, Ge, B or P and they share two or more N, O or C neighbours. A bond is listed as broken or made only if their distance also changes by over 0.5 Å, and a metal's contacts with metals, Si or Ge aren't listed.", "this_charge's_mean_energy_over_the_stablest_at_mid-gap_eV": {"r²SCAN": 0.0, "HSE06": 0.0}, "mean_barrier_eV": {"r²SCAN": 2.82, "r²SCAN+rVV10": 2.83, "PBEsol": 2.47, "HSE06": 2.75, "DD-PBE0": 2.77}, "methods_spread_percent_of_r²SCAN's": 13, "methods_agree_on_the_cells'_order": true, "rates": {"about": "log₁₀ of the rate a second of such a move, from each method's mean barrier, with an assumed prefactor of 10¹³ a second, no field, and the film and the charge unchanged. An error of 0.2 eV is 1.5 powers of ten at 400 °C.", "100 °C": {"r²SCAN": -25.1, "r²SCAN+rVV10": -25.2, "PBEsol": -20.4, "HSE06": -24.1, "DD-PBE0": -24.4, "r²SCAN's_slowest_and_fastest_cells": [-29.5, -20.8]}, "400 °C": {"r²SCAN": -8.1, "r²SCAN+rVV10": -8.2, "PBEsol": -5.5, "HSE06": -7.6, "DD-PBE0": -7.7, "r²SCAN's_slowest_and_fastest_cells": [-10.6, -5.7]}}, "by_cell": {"cell 1": {"search": "15 paths that a learned potential proposed, 255 pulls and 10 bands met 166 sites and 73 converged saddles, in 13,984 force calls, of which the last 3,927 gained little or nothing.", "barrier_eV": {"r²SCAN": 2.5, "r²SCAN+rVV10": 2.48, "PBEsol": 2.36, "HSE06": 2.58, "DD-PBE0": 2.57}, "r²SCAN": {"lowest_site": {"film's_bonds_changed": {"broken": {"Hf–O": 1, "La–O": 2}, "made": {"La–O": 2}}, "neighbours_Å": "O 1.80, O 1.83, O 1.86, O 1.86", "guest's_Bader_charge_e": 1.86, "cell's_moment_μB": 0, "film's_strain_energy_eV": 6.38, "atoms_within_3.6_Å_of_the_guest_xyz": "O -1.71 0.56 0.03; O 1.27 1.30 0.19; O 0.67 -0.94 1.45; O -0.07 -1.15 -1.46; Hf 2.51 0.22 1.68; La 1.51 -2.62 -0.42; La -0.42 3.16 0.12; La -2.39 -0.74 -2.16; O -0.07 2.74 -2.26"}, "highest_top": {"distance_from_the_lowest_site_Å": 9.4, "film's_bonds_changed_since_then": {"broken": {"Hf–O": 1, "La–O": 5}, "made": {"Hf–O": 1, "La–O": 3}}, "neighbours_Å": "O 1.83, O 1.92, O 1.96, O 1.98", "guest's_Bader_charge_e": 1.87, "cell's_moment_μB": 0, "film's_strain_energy_eV": 6.47, "atoms_within_3.6_Å_of_the_guest_xyz": "O 1.28 -0.59 -1.16; O -1.06 0.82 1.37; O -1.56 -0.56 -1.05; O 1.18 1.58 0.12; O 0.29 -2.00 1.44; Hf 2.89 0.62 -0.54; La -2.49 -1.10 1.35; La 0.12 -0.88 -3.16; O -1.61 2.66 -1.11; La 0.84 2.01 2.58; Hf -2.15 2.54 0.88; Hf -2.62 1.04 -2.02"}, "hops": [{"top_eV": 1.39, "neighbours_at_the_top_Å": "O 1.81, O 1.82, O 1.85, O 2.26, O 2.37", "next_site_eV": 0.61, "neighbours_there_Å": "O 1.83, O 1.86, O 1.86, O 1.88", "guest_moves_Å": 1.6, "film's_largest_move_Å": 0.9}, {"top_eV": 2.19, "neighbours_at_the_top_Å": "O 1.84, O 1.86, O 1.93, O 2.02, O 2.47", "next_site_eV": 0.87, "neighbours_there_Å": "O 1.83, O 1.84, O 1.85, O 1.86", "guest_moves_Å": 2.5, "film's_largest_move_Å": 1.2, "lesser_sites_passed": 1}, {"top_eV": 2.37, "neighbours_at_the_top_Å": "O 1.75, O 1.77, O 1.78", "next_site_eV": 1.76, "neighbours_there_Å": "O 1.80, O 1.84, O 1.86, O 1.89", "guest_moves_Å": 1.6, "film's_largest_move_Å": 1.0}, {"top_eV": 2.4, "neighbours_at_the_top_Å": "O 1.74, O 1.75, O 1.80", "next_site_eV": 0.18, "neighbours_there_Å": "O 1.86, O 1.86, O 1.90, O 2.01, O 2.16", "guest_moves_Å": 2.8, "film's_largest_move_Å": 2.6, "lesser_sites_passed": 3}, {"top_eV": 2.5, "neighbours_at_the_top_Å": "O 1.83, O 1.92, O 1.96, O 1.98", "next_site_eV": 1.79, "neighbours_there_Å": "O 1.81, O 1.86, O 1.89, O 1.92", "guest_moves_Å": 2.6, "film's_largest_move_Å": 1.1, "lesser_sites_passed": 1}, {"top_eV": 2.45, "neighbours_at_the_top_Å": "O 1.81, O 1.86, O 1.91, O 1.99", "next_site_eV": 1.05, "neighbours_there_Å": "O 1.79, O 1.85, O 1.86, O 1.91", "guest_moves_Å": 1.7, "film's_largest_move_Å": 1.3, "lesser_sites_passed": 1}], "film's_bonds_changed_at_the_end": {"broken": {"Hf–O": 1, "La–O": 2}, "made": {"Hf–O": 1, "La–O": 2}}, "lasting_change_in_the_film_eV": 0.49}}, "cell 2": {"search": "8 paths that a learned potential proposed, 207 pulls and 15 bands met 150 sites and 35 converged saddles, in 10,380 force calls, of which the last 5,439 gained little or nothing.", "barrier_eV": {"r²SCAN": 3.15, "r²SCAN+rVV10": 3.18, "PBEsol": 2.58, "HSE06": 2.92, "DD-PBE0": 2.97}, "r²SCAN": {"lowest_site": {"film's_bonds_changed": {"broken": {"Hf–O": 1, "La–O": 12}, "made": {"La–O": 14}}, "neighbours_Å": "O 1.75, O 1.85, O 1.86, O 1.90", "guest's_Bader_charge_e": 1.87, "cell's_moment_μB": 0, "film's_strain_energy_eV": 6.44, "atoms_within_3.6_Å_of_the_guest_xyz": "O -1.22 -1.12 0.59; O -0.17 1.07 -1.50; O 0.87 1.10 1.23; O 1.38 -1.04 -0.77; La 2.25 1.43 -1.24; O -2.96 1.15 -0.34; La 0.17 -0.90 -3.13; La 0.97 -3.02 0.89; O -2.24 -0.62 -2.46; Hf -2.16 1.41 -2.20; La -2.86 0.12 1.91; Hf 2.21 0.45 2.69; O 1.39 -1.53 2.87"}, "highest_top": {"distance_from_the_lowest_site_Å": 6.9, "film's_bonds_changed_since_then": {"broken": {"Hf–O": 1, "La–O": 15}, "made": {"Hf–O": 1, "La–O": 13}}, "neighbours_Å": "O 1.80, O 1.86, O 1.86, O 1.90, La 2.77", "guest's_Bader_charge_e": 1.82, "cell's_moment_μB": 0, "film's_strain_energy_eV": 6.78, "atoms_within_3.6_Å_of_the_guest_xyz": "O -1.43 -1.05 -0.29; O 1.14 0.68 -1.30; O -0.71 1.04 1.38; O 1.56 -0.63 0.88; O -1.80 1.90 -0.77; La 1.18 2.42 0.67; Hf -2.68 0.62 0.48; La 0.34 -2.87 0.26; Hf 2.95 -0.33 -0.66; O -0.03 -2.33 -2.22; La 0.28 -0.16 -3.41; O -0.37 -2.33 2.53"}, "hops": [{"top_eV": 1.83, "neighbours_at_the_top_Å": "O 1.76, O 1.84, O 1.89, O 2.02", "next_site_eV": 0.95, "neighbours_there_Å": "O 1.81, O 1.85, O 1.89, O 1.92", "guest_moves_Å": 3.8, "film's_largest_move_Å": 1.4, "lesser_sites_passed": 5}, {"top_eV": 2.17, "neighbours_at_the_top_Å": "O 1.79, O 1.80, O 1.82, La 3.35", "next_site_eV": 0.29, "neighbours_there_Å": "O 1.84, O 1.86, O 1.90, O 1.92", "guest_moves_Å": 0.5, "film's_largest_move_Å": 2.0}, {"top_eV": 2.62, "neighbours_at_the_top_Å": "O 1.77, O 1.86, O 1.89, O 2.35, O 2.42", "next_site_eV": 2.06, "neighbours_there_Å": "O 1.81, O 1.86, O 1.86, O 1.91", "guest_moves_Å": 2.4, "film's_largest_move_Å": 1.4, "lesser_sites_passed": 1}, {"top_eV": 3.15, "neighbours_at_the_top_Å": "O 1.80, O 1.86, O 1.86, O 1.90, La 2.77", "next_site_eV": 1.53, "neighbours_there_Å": "O 1.84, O 1.87, O 1.95, O 1.96, O 2.08", "guest_moves_Å": 3.3, "film's_largest_move_Å": 1.9, "lesser_sites_passed": 2}, {"top_eV": 2.71, "neighbours_at_the_top_Å": "O 1.82, O 1.82, O 1.85, O 1.89", "next_site_eV": 0.56, "neighbours_there_Å": "O 1.81, O 1.91, O 1.91, O 1.92, O 2.03", "guest_moves_Å": 2.2, "film's_largest_move_Å": 2.0, "lesser_sites_passed": 2}, {"top_eV": 2.38, "neighbours_at_the_top_Å": "O 1.78, O 1.80, O 1.92, O 2.11", "next_site_eV": 2.2, "neighbours_there_Å": "O 1.77, O 1.80, O 1.91, O 1.97", "guest_moves_Å": 1.7, "film's_largest_move_Å": 1.5}], "film's_bonds_changed_at_the_end": {"broken": {"Hf–O": 4, "La–O": 18}, "made": {"Hf–O": 4, "La–O": 17}}, "lasting_change_in_the_film_eV": 2.15}}}, "doubts": ["Some of these results are doubtful; see the notes after them."], "notes_on_the_results": {"doubts": ["In cell 2 the guest leaves the film damaged, so a lower way probably exists, which may be a collective one."]}, "run_times": ["further relaxations at one charge, in r²SCAN at the searches' cutoff, in our DFT code, 2 runs (111 atoms): 94 to 115 s each on one H100.", "a stretch of the search for hops, in r²SCAN at the searches' cutoff, in our DFT code, 4 runs (111 atoms): 469 to 1,175 s each on one H100.", "searches for saddles and their ends with a learned potential, and not DFT, 4 runs (111 atoms): 478 to 594 s each on one shared H100.", "saddles from proposed paths, in r²SCAN at the searches' cutoff, in our DFT code, 2 runs (111 atoms): 236 to 373 s each on one H100.", "single points in r²SCAN, with the search for lower states, in our DFT code, 8 runs (110 to 111 atoms): 280 to 1,101 s each on 8 vCPUs (AMD EPYC 9755).", "single points in r²SCAN, then r²SCAN+rVV10, then PBEsol, with the search for lower states, in our DFT code, 5 runs (111 atoms): 232 to 365 s each on 8 vCPUs (AMD EPYC 9755).", "single points in HSE06, then DD-PBE0, with the search for lower states, in our DFT code, 5 runs (111 atoms): 20 to 27 s each on one H100.", "relaxations of the film with the guest taken out, in r²SCAN at the searches' cutoff, in our DFT code, 2 runs (110 atoms): 715 to 1,139 s each on 4 vCPUs (AMD EPYC 9755).", "bands that could complete a lower chain, in r²SCAN at the searches' cutoff, in our DFT code (111 atoms): 60 s on one H100."]}